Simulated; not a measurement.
{"material": "C2/m Al₂O₃(100) on Im-3m Ta(110)", "what": "A dielectric film's permittivity, and the inverse capacitance of its ideal interface, calculated in r²SCAN+rVV10", "check_against_measurements": "The interface capacitance from this method failed its check against measurements, so it is only an ideal, abrupt interface's and shouldn't be taken for a real device's. On six measured capacitors it did worse than guessing, being about 60 m²/F too low for two of amorphous Al₂O₃, for which sapphire stood in, and from 7 too low to 9 too high for the others. The permittivities were far better than guessing, but also missed the bars that were set beforehand: the static one through a few crystals with soft modes, and the electronic one narrowly.", "cell": {"method": "Both lattices are from r²SCAN+rVV10 in VASP, and the electrode is strained to fit the film. This is the pair's smallest fit, whose faces needn't be those that would grow. The learned potential PET-MAD, with D3's dispersion, relaxed 32 placings and chose the endings and how the two lie. r²SCAN+rVV10 in our DFT code then relaxed the stack to 0.01 eV/Å, within any symmetry that it nearly had, and with the electrode's last 3 Å held where that potential left it. The DFT runs have no spin. It wasn't searched for unstable modes, and nothing tests whether the two would react.", "film": {"bulk_lattice_lengths_A": [11.754, 2.903, 5.61], "atoms": 120, "thickness_between_outer_atoms_A": 21.1, "plane_at_the_interface_before_relaxing": "3 Al and 6 O"}, "electrode": {"bulk_lattice_lengths_A": [3.294, 3.294, 3.294], "atoms": 30, "thickness_between_outer_atoms_A": 8.9, "plane_at_the_interface_before_relaxing": "6 Ta", "strain_in_the_plane": "+4.3% and +1.8%"}, "shortest_distance_across": "2.29 Å, from the electrode's Ta to the film's O"}, "definitions": "The permittivity is along the film's normal. For a film of thickness t, 1/C per area is t/(ε ε₀) plus this one interface's inverse capacitance, and a capacitor's other interface adds its own. t counts from where the film would begin if all its atoms had the density of its middle, and each Å by which that plane is moved into the film adds 11.29/ε m²/F. A negative value only means that the film acts thinner than t. The added oxide thickness is the same quantity in Å of SiO₂. The electrode's imperfect screening is included. A small part of that, the Fermi level's rise within its bands, was worked out from its levels outside the program. Here t counts from 1.28 Å above the electrode's highest atom. Our DFT code's own output counts t from the input's dielectric_boundary, midway between the two sides, and lacks that small part, so it prints another value.", "with_relaxed_ions": {"method": "r²SCAN+rVV10, on 9×2 k-points with 0.15 eV of Gaussian smearing. A charged sheet over the film draws in 3×10¹² electrons per cm², and the values come from a straight line through the potential's change in the film. The ions relax in its field, at 0 K, with the film free along its normal and in shear but clamped in its plane. Constant forces cancel those that the first relaxation left.", "program": "Our DFT code (PAW, 500 eV)", "known_error": "The permittivity was a median of 4% from measurements at room temperature, on 39 crystals, but four of the five measured above 30 came out 18 to 110% too high. The inverse capacitance failed its check, and in trials on about 40 stacks a thicker film, a tighter relaxation or an electrode's finer k-mesh moved it by up to 0.8 m²/F, but for one that then fell into another structure.", "errors_from_the_lines_bend_and_any_leak_alone": {"permittivity": 0.04, "inverse_capacitance_m2_per_F": 0.07}, "static_permittivity": 8.1, "inverse_interface_capacitance_m2_per_F": -0.8, "added_oxide_thickness_A": -0.3}, "with_frozen_ions": {"method": "r²SCAN+rVV10, on 9×2 k-points with 0.15 eV of Gaussian smearing. A charged sheet over the film draws in 3×10¹² electrons per cm², and the values come from a straight line through the potential's change in the film. The ions are frozen.", "program": "Our DFT code (PAW, 500 eV)", "known_error": "The permittivity was 5% too high on average, against 36 measured crystals. This inverse capacitance wasn't compared with measurements. A k-mesh twice as fine moved it by up to 0.3 m²/F on ten electrodes. VASP repeated it within 0.5 on five of the six stacks that had a value in both codes.", "errors_from_the_lines_bend_and_any_leak_alone": {"permittivity": 0.02, "inverse_capacitance_m2_per_F": 0.2}, "electronic_permittivity": 3.02, "inverse_interface_capacitance_m2_per_F": -1.0, "added_oxide_thickness_A": -0.3}, "bulk_crystal": {"method": "The dielectric response of the film's bulk crystal in r²SCAN+rVV10, along the film's normal, at 0 K and in a fixed cell", "program": "our DFT code", "known_error": "Against measurements, the electronic value was 5% too high on average (41 crystals). The static one was a median of 5% off (43), but up to 60% too high where a mode is soft, and over three times too high in rutile.", "pressure_at_this_lattice_GPa": 0.7, "static_permittivity": 8.03, "electronic_permittivity": 3.01}, "structure": {"about": "As relaxed above. The first 120 atoms are the film's.", "cell_in_the_plane_A": [[2.903, 0.0], [0.0, 16.829]], "symbols": "O O Al Al O O Al Al O O O O Al Al O O Al Al O O O O Al Al O O Al Al O O O O Al Al O O Al Al O O O O Al Al O O Al Al O O O O Al Al O O Al Al O O O O Al Al O O Al Al O O O O Al Al O O Al Al O O O O Al Al O O Al Al O O O O Al Al O O Al Al O O O O Al Al O O Al Al O O O O Al Al O O Al Al O O Ta Ta Ta Ta Ta Ta Ta Ta Ta Ta Ta Ta Ta Ta Ta Ta Ta Ta Ta Ta Ta Ta Ta Ta Ta Ta Ta Ta Ta Ta", "positions_A": "1.47 1.15 38.11; 1.47 4.32 38.09; 0.02 5.55 37.85; 1.47 2.73 37.27; 0.02 2.71 36.26; 0.02 5.57 36.04; 1.47 5.53 35.07; 0.02 2.81 34.38; 1.47 3.97 34.29; 1.47 1.47 34.18; 0.02 2.64 32.43; 2.92 0.11 32.31; 1.47 1.30 32.25; 0.02 4.17 31.49; 1.47 4.12 30.51; 1.47 1.41 30.39; 0.02 1.36 29.41; 1.47 4.24 28.65; 0.02 5.42 28.60; 2.92 2.89 28.47; 1.47 4.07 26.72; 1.47 1.54 26.58; 0.02 2.72 26.54; 1.47 5.59 25.77; 0.02 5.54 24.79; 0.02 2.84 24.68; 1.47 2.79 23.70; 0.01 0.06 22.92; 1.46 1.24 22.89; 1.47 4.31 22.76; 0.03 5.50 21.00; 2.91 2.96 20.87; 1.46 4.14 20.84; 2.87 1.41 20.05; 1.42 1.36 19.06; 1.47 4.25 18.98; 2.92 4.22 18.00; 1.38 1.45 17.20; 2.83 2.66 17.20; 2.87 0.13 17.02; 1.47 6.76 38.11; 1.47 9.93 38.09; 0.02 11.16 37.85; 1.47 8.34 37.27; 0.02 8.32 36.26; 0.02 11.18 36.04; 1.47 11.14 35.07; 0.02 8.42 34.38; 1.47 9.58 34.29; 1.47 7.08 34.18; 0.02 8.25 32.43; 2.92 5.72 32.31; 1.47 6.91 32.25; 0.02 9.78 31.49; 1.47 9.73 30.51; 1.47 7.02 30.39; 0.02 6.97 29.41; 1.47 9.85 28.64; 0.02 11.03 28.60; 2.92 8.50 28.47; 1.47 9.68 26.72; 1.47 7.15 26.58; 0.02 8.33 26.54; 1.47 11.21 25.77; 0.02 11.16 24.79; 0.02 8.45 24.68; 1.48 8.40 23.70; 0.02 5.67 22.93; 1.48 6.85 22.89; 1.48 9.93 22.76; 0.03 11.10 21.00; 0.04 8.57 20.90; 1.49 9.75 20.84; 0.07 7.03 20.07; 1.52 7.02 19.08; 1.48 9.83 18.97; 0.03 9.81 17.98; 1.56 7.00 17.21; 0.08 8.30 17.07; 0.11 5.78 17.17; 1.47 12.37 38.11; 1.47 15.54 38.09; 0.02 16.76 37.86; 1.47 13.95 37.27; 0.02 13.93 36.26; 0.02 16.79 36.04; 1.47 16.75 35.07; 0.02 14.02 34.38; 1.47 15.19 34.29; 1.47 12.69 34.18; 0.02 13.86 32.43; 2.92 11.33 32.31; 1.47 12.52 32.25; 0.02 15.39 31.49; 1.47 15.34 30.51; 1.47 12.63 30.39; 0.02 12.58 29.41; 1.47 15.46 28.64; 0.02 16.64 28.60; 2.92 14.11 28.47; 1.47 15.29 26.72; 1.47 12.76 26.58; 0.02 13.94 26.54; 1.47 16.81 25.77; 0.01 16.76 24.79; 0.02 14.06 24.68; 1.47 14.01 23.70; 0.02 11.28 22.93; 1.47 12.46 22.89; 1.46 15.54 22.75; 2.90 16.72 20.99; 2.92 14.19 20.87; 1.46 15.36 20.82; 0.02 12.63 20.06; 1.47 12.60 19.08; 1.47 15.48 18.95; 2.92 15.45 17.96; 1.47 12.62 17.21; 0.08 13.88 17.16; 2.86 11.36 17.13; 0.49 14.02 6.00; 1.46 12.61 8.12; 0.47 14.03 10.39; 1.46 12.62 12.61; 0.38 13.97 14.86; 2.43 11.21 6.00; 0.49 9.81 8.12; 2.44 11.21 10.38; 0.49 9.82 12.62; 2.55 11.28 14.84; 1.46 8.41 6.00; 2.42 7.01 8.12; 1.45 8.39 10.39; 2.38 7.01 12.65; 1.42 8.45 14.79; 0.49 5.60 6.00; 1.46 4.20 8.12; 0.46 5.59 10.40; 1.45 4.20 12.66; 0.28 5.61 14.90; 2.43 2.80 6.00; 0.49 1.40 8.12; 2.45 2.80 10.40; 0.53 1.40 12.66; 2.65 2.83 14.89; 1.46 16.82 6.00; 2.42 15.42 8.12; 1.45 16.84 10.40; 2.42 15.42 12.63; 1.49 16.79 14.82"}, "run_times": ["structure search with the learned potential PET-MAD and D3 (150 atoms): 349 s on 16 vCPUs (AMD EPYC).", "r²SCAN+rVV10 relaxation of the stack in our DFT code (150 atoms): 478 s on 32 vCPUs (AMD EPYC).", "r²SCAN+rVV10 gating of the stack with frozen ions in our DFT code (150 atoms): 805 s on 16 vCPUs (AMD EPYC).", "r²SCAN+rVV10 gating of the stack with relaxed ions in our DFT code (150 atoms): 3,545 s on 32 vCPUs (AMD EPYC).", "r²SCAN+rVV10 dielectric response of the bulk crystal in our DFT code (10 atoms): 61 s on 16 vCPUs (AMD EPYC)."]}